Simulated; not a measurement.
{"material": "amorphous La₀.₉Ti₀.₁O₁.₅₅ on monolayer WSe₂", "family": "amorphous insulators on monolayer channels", "design": {"channel": "WSe2", "host": "La", "guest": "Ti", "share": 0.1, "nitrogen": 0}, "what": "one periodic stack of amorphous La₀.₉Ti₀.₁O₁.₅₅ and monolayer WSe₂, with two interfaces", "formula": "La38Ti4W12H8O69Se24", "method": "A stack is periodic, with one perfect trigonal prismatic sheet of 12 formula units between the two faces of a film of the insulator. The film was melted and quenched alone by the learned potential PET-MAD, with every mass set to 25 u, and four hydrogens on each face, which extra anions balance (two H₂O in an oxide). Restraints kept it within 21 Å, the anions apart, and each hydrogen on an anion near its face. That potential, with D3's dispersion, laid the sheet on the film and set the stack's height. Then r²SCAN+rVV10 relaxed its atoms for up to about eight steps at Γ, and r²SCAN at one other k-point lined up the sheet and the film's middle by the potentials at their atoms. The insulator's edges are medians over 6 cells of the glass alone, which PET-MAD quenched and r²SCAN relaxed. They are from PBE0 with 1/ε∞ of exact exchange, in one snapshot of PET-MAD's zero-point and 300 K vibrations. The sheet is cut from the 2H crystal, as r²SCAN+rVV10 relaxes that. Its edges are the free sheet's in HSE06, each moved as spin–orbit coupling moves r²SCAN's. The code is our DFT code, but for the crystal, the spin–orbit shifts and the glass's ε∞, which are VASP's.", "check_against_measurements": {"summary": "This method failed its check, against 20 barriers for holes by photoemission on MoS₂ and WS₂ of one or more layers. A change of insulator was 1.31 eV off (root mean square), where 0.5 was allowed and predicting no change gives 1.28. The values were 1.0 eV off, and the worst, one each of TiO₂ and ZnO, 2.5 eV. Three changes of channel on silica were 0.95 eV off, against 0.57. Six conduction edges by internal photoemission were from 0.4 eV too low to 1.4 eV too high. These figures are from before hydrogen was tethered to the anions in the melt. The channel's gap, which the barrier for electrons subtracts, is unchecked, as are the density, the permittivity and the bonds.", "properties": {}}, "caveats": ["The barriers rest on the dipoles of the film's faces, which the potential and the assumed amount of hydrogen set, and the standard errors leave that out. The potential feels no long-range field, and nothing keeps a film unpolarised. So a stack's barriers are for the film's middle, between faces whose own can differ by 2 eV. An insulator that is grown on a sheet may meet it quite differently, and its screening of the sheet's gap isn't included.", "A stack has a gap if r²SCAN gives it over 0.3 eV at its one k-point. The others are averaged in, and the mean is unsound if they are the majority.", "By our own rule, a cell is partly crystallised if its cations' strongest Bragg peak is over half a perfect crystal's. Glassy ones have 0.15 to 0.4 of it, and some lie between.", "The hybrid's gaps of these glasses can miss those of real films by about 2 eV either way. Silica's is 9.9 eV against a measured 8.9 (Afanas'ev and Stesmans, 2000).", "The quick quench leaves defects in some films, such as molecules of water, or silicon with under four anions."], "this_stack": {"electron_barrier_ev": 3.096, "hole_barrier_ev": 0.256, "r2scan_gap_at_one_k_point_ev": 1.24}, "mean_of_all_stacks": {"electron_barrier_ev": 3.051, "hole_barrier_ev": 0.302, "percent_with_a_gap": 100.0}, "partly_crystallised": false, "strongest_bragg_peak_of_the_cations": 0.447, "closest_pair_across_without_hydrogen": {"atoms": "Se–O", "angstrom": 2.94}, "hydrogens_on_no_anion": 0, "oxygens_with_two_or_more_hydrogens": 0, "quench_ps": 14.7, "structure_from_learned_potential": {"lattice_angstrom": [[11.424, 0.0, 0.0], [-5.712, 9.894, 0.0], [0.0, 0.0, 24.915]], "sites_fractional": [["W", 0.1817, 0.6919, 0.0657], ["Se", 0.8504, 0.3599, 0.9979], ["Se", 0.8473, 0.3582, 0.1328], ["W", 0.3489, 0.0248, 0.063], ["Se", 0.0156, 0.6905, 0.9981], ["Se", 0.0147, 0.6926, 0.1318], ["W", 0.1811, 0.1913, 0.0645], ["Se", 0.8472, 0.8581, 0.9981], ["Se", 0.8497, 0.8591, 0.132], ["W", 0.3479, 0.525, 0.0666], ["Se", 0.0135, 0.1915, 0.9989], ["Se", 0.0153, 0.1902, 0.1321], ["W", 0.5142, 0.86, 0.065], ["Se", 0.1804, 0.523, 0.0014], ["Se", 0.1809, 0.5248, 0.1332], ["W", 0.5168, 0.3605, 0.0638], ["Se", 0.1807, 0.0248, 0.9968], ["Se", 0.1831, 0.0243, 0.1295], ["W", 0.6827, 0.6924, 0.0656], ["Se", 0.349, 0.3602, 0.9987], ["Se", 0.3487, 0.3569, 0.1309], ["W", 0.8478, 0.0245, 0.0651], ["Se", 0.5139, 0.692, 0.0004], ["Se", 0.5153, 0.6939, 0.1321], ["W", 0.6837, 0.1935, 0.0642], ["Se", 0.3471, 0.8557, 0.997], ["Se", 0.3481, 0.8607, 0.131], ["W", 0.8486, 0.5249, 0.0654], ["Se", 0.517, 0.1929, 0.9969], ["Se", 0.5157, 0.1936, 0.1286], ["W", 0.0145, 0.8577, 0.0642], ["Se", 0.6839, 0.5273, 0.9977], ["Se", 0.681, 0.5246, 0.1316], ["W", 0.0132, 0.3572, 0.0664], ["Se", 0.6817, 0.0249, 0.9975], ["Se", 0.6817, 0.0267, 0.1306], ["O", 0.1134, 0.0526, 0.2572], ["La", 0.0998, 0.7161, 0.8378], ["La", 0.1002, 0.8117, 0.5154], ["Ti", 0.7276, 0.3204, 0.4379], ["Ti", 0.2354, 0.6164, 0.3065], ["O", 0.3679, 0.6437, 0.6103], ["O", 0.8263, 0.1237, 0.26], ["Ti", 0.9809, 0.8267, 0.7387], ["O", 0.7774, 0.8221, 0.3811], ["O", 0.7863, 0.1408, 0.6521], ["O", 0.7309, 0.3961, 0.3129], ["La", 0.8017, 0.0684, 0.3915], ["O", 0.9012, 0.6738, 0.7858], ["La", 0.769, 0.8245, 0.4853], ["O", 0.214, 0.0149, 0.5696], ["O", 0.3406, 0.8734, 0.8425], ["O", 0.3704, 0.1336, 0.6956], ["La", 0.1747, 0.8565, 0.2671], ["La", 0.8189, 0.5569, 0.6106], ["O", 0.1424, 0.6304, 0.4911], ["O", 0.4172, 0.3283, 0.2585], ["O", 0.4878, 0.7117, 0.7367], ["O", 0.1021, 0.4256, 0.3327], ["La", 0.0706, 0.3936, 0.8181], ["O", 0.5513, 0.2148, 0.4179], ["La", 0.5631, 0.5812, 0.2545], ["O", 0.7255, 0.8716, 0.6834], ["O", 0.6262, 0.5458, 0.7969], ["La", 0.8727, 0.9112, 0.2917], ["O", 0.2452, 0.1476, 0.8001], ["O", 0.0019, 0.1163, 0.5837], ["O", 0.278, 0.4053, 0.7724], ["O", 0.8871, 0.7275, 0.6797], ["O", 0.6752, 0.8951, 0.8406], ["O", 0.466, 0.0167, 0.6074], ["O", 0.9504, 0.1584, 0.8086], ["O", 0.9922, 0.8407, 0.8776], ["O", 0.5671, 0.0422, 0.734], ["La", 0.3941, 0.0518, 0.7866], ["O", 0.9188, 0.4051, 0.6143], ["La", 0.8394, 0.1683, 0.5501], ["O", 0.1896, 0.2994, 0.8826], ["O", 0.0695, 0.9887, 0.6856], ["La", 0.5549, 0.8684, 0.6308], ["O", 0.0189, 0.9357, 0.4689], ["O", 0.0157, 0.1106, 0.3553], ["O", 0.6205, 0.8012, 0.2865], ["O", 0.7877, 0.6889, 0.2667], ["La", 0.4189, 0.7323, 0.8245], ["O", 0.3307, 0.2267, 0.3695], ["O", 0.7099, 0.9217, 0.5652], ["O", 0.5755, 0.3369, 0.5891], ["La", 0.5573, 0.9462, 0.255], ["La", 0.7732, 0.7323, 0.8487], ["O", 0.5169, 0.6036, 0.8793], ["O", 0.5973, 0.0589, 0.3329], ["O", 0.7465, 0.4859, 0.437], ["La", 0.4625, 0.473, 0.5822], ["O", 0.8639, 0.3137, 0.3977], ["O", 0.0159, 0.8323, 0.3323], ["La", 0.8868, 0.9018, 0.6204], ["O", 0.2979, 0.9749, 0.4632], ["La", 0.1433, 0.0085, 0.39], ["La", 0.4778, 0.4002, 0.4324], ["O", 0.2909, 0.6844, 0.3748], ["La", 0.2304, 0.9227, 0.6498], ["La", 0.4476, 0.1401, 0.5312], ["O", 0.5976, 0.8973, 0.4286], ["La", 0.1242, 0.4687, 0.4299], ["O", 0.7116, 0.2488, 0.504], ["O", 0.0675, 0.6073, 0.285], ["O", 0.0951, 0.336, 0.6739], ["O", 0.5756, 0.5301, 0.3453], ["O", 0.3019, 0.976, 0.3395], ["O", 0.1532, 0.8584, 0.7517], ["O", 0.5675, 0.6209, 0.4663], ["La", 0.7591, 0.4263, 0.7862], ["O", 0.8815, 0.7476, 0.5503], ["La", 0.2228, 0.2205, 0.7088], ["O", 0.8799, 0.0788, 0.4742], ["La", 0.4993, 0.2104, 0.3197], ["La", 0.8132, 0.6184, 0.3527], ["Ti", 0.9241, 0.3058, 0.6718], ["O", 0.2005, 0.6145, 0.7754], ["O", 0.4151, 0.0574, 0.2413], ["La", 0.4184, 0.9286, 0.4031], ["O", 0.4031, 0.4338, 0.6701], ["La", 0.4156, 0.3767, 0.8338], ["O", 0.1028, 0.7124, 0.602], ["La", 0.0569, 0.0612, 0.8506], ["La", 0.5881, 0.2164, 0.6662], ["O", 0.938, 0.4822, 0.8444], ["La", 0.6305, 0.6204, 0.7081], ["La", 0.8999, 0.3684, 0.2945], ["O", 0.3646, 0.2903, 0.5124], ["O", 0.5409, 0.268, 0.819], ["O", 0.6544, 0.6293, 0.6147], ["O", 0.304, 0.4432, 0.4058], ["La", 0.2221, 0.31, 0.3196], ["La", 0.2852, 0.5567, 0.7026], ["O", 0.2251, 0.5877, 0.8784], ["O", 0.8948, 0.8999, 0.7794], ["O", 0.7037, 0.4438, 0.6942], ["La", 0.7641, 0.0283, 0.7527], ["O", 0.8764, 0.3215, 0.7391], ["La", 0.1452, 0.5417, 0.5721], ["O", 0.334, 0.7805, 0.2699], ["O", 0.3455, 0.5459, 0.287], ["O", 0.0866, 0.3532, 0.5144], ["La", 0.5203, 0.6893, 0.3817], ["La", 0.1215, 0.1555, 0.5122], ["H", 0.3825, 0.2827, 0.2248], ["H", 0.1387, 0.0828, 0.2208], ["H", 0.4257, 0.0983, 0.2064], ["H", 0.8764, 0.1372, 0.2271], ["H", 0.4924, 0.6112, 0.9156], ["H", 0.225, 0.5747, 0.9165], ["H", 0.6904, 0.9545, 0.8704], ["H", 0.1928, 0.3279, 0.9191]]}, "structure_after_r2scan": {"lattice_angstrom": [[11.424, 0.0, 0.0], [-5.712, 9.894, 0.0], [0.0, 0.0, 24.915]], "sites_fractional": [["W", 0.1878, 0.7529, 0.0635], ["Se", 0.8574, 0.4195, 0.9948], ["Se", 0.854, 0.4173, 0.1303], ["W", 0.3573, 0.0849, 0.0604], ["Se", 0.023, 0.7511, 0.9948], ["Se", 0.0215, 0.7528, 0.1305], ["W", 0.1882, 0.2527, 0.0613], ["Se", 0.8562, 0.9191, 0.9943], ["Se", 0.8562, 0.918, 0.1293], ["W", 0.3556, 0.5851, 0.0629], ["Se", 0.0206, 0.2524, 0.9952], ["Se", 0.0225, 0.2503, 0.1298], ["W", 0.5207, 0.9182, 0.0619], ["Se", 0.1863, 0.5857, 0.9984], ["Se", 0.1886, 0.585, 0.1307], ["W", 0.5215, 0.419, 0.0606], ["Se", 0.1879, 0.0846, 0.9941], ["Se", 0.1914, 0.0861, 0.1265], ["W", 0.6899, 0.753, 0.0617], ["Se", 0.3536, 0.4187, 0.9949], ["Se", 0.3557, 0.4179, 0.1289], ["W", 0.8556, 0.0846, 0.0622], ["Se", 0.5215, 0.7524, 0.9955], ["Se", 0.5232, 0.7522, 0.1294], ["W", 0.6895, 0.2533, 0.0613], ["Se", 0.354, 0.9159, 0.9941], ["Se", 0.355, 0.9193, 0.1288], ["W", 0.858, 0.5853, 0.0627], ["Se", 0.5233, 0.2527, 0.9933], ["Se", 0.5228, 0.254, 0.1271], ["W", 0.0214, 0.9165, 0.0615], ["Se", 0.6923, 0.5865, 0.9947], ["Se", 0.6886, 0.5846, 0.1278], ["W", 0.0201, 0.4169, 0.0636], ["Se", 0.6886, 0.0848, 0.9948], ["Se", 0.6881, 0.0859, 0.1283], ["O", 0.0951, 0.0045, 0.2468], ["La", 0.0939, 0.6927, 0.8339], ["La", 0.1012, 0.7996, 0.5172], ["Ti", 0.7285, 0.3037, 0.4381], ["Ti", 0.2349, 0.6014, 0.3029], ["O", 0.3652, 0.6161, 0.6079], ["O", 0.823, 0.1042, 0.253], ["Ti", 0.9789, 0.8137, 0.7409], ["O", 0.7757, 0.8067, 0.3796], ["O", 0.7798, 0.1168, 0.6548], ["O", 0.7317, 0.3795, 0.31], ["La", 0.8027, 0.0499, 0.395], ["O", 0.8942, 0.657, 0.7883], ["La", 0.7679, 0.8047, 0.4888], ["O", 0.2131, 0.9991, 0.573], ["O", 0.3361, 0.8306, 0.8452], ["O", 0.3716, 0.1089, 0.7024], ["La", 0.1681, 0.8337, 0.2676], ["La", 0.8191, 0.5393, 0.6141], ["O", 0.1395, 0.6182, 0.489], ["O", 0.4061, 0.3057, 0.2545], ["O", 0.475, 0.6939, 0.7287], ["O", 0.1057, 0.4142, 0.3326], ["La", 0.0616, 0.3654, 0.813], ["O", 0.5529, 0.1956, 0.4179], ["La", 0.5577, 0.5628, 0.2534], ["O", 0.726, 0.852, 0.6869], ["O", 0.6177, 0.5277, 0.8005], ["La", 0.8687, 0.8945, 0.2915], ["O", 0.2486, 0.1314, 0.8056], ["O", 0.0068, 0.1133, 0.5882], ["O", 0.2975, 0.4125, 0.7802], ["O", 0.8884, 0.7124, 0.6815], ["O", 0.6551, 0.8613, 0.8387], ["O", 0.465, 0.9954, 0.6113], ["O", 0.935, 0.1339, 0.8157], ["O", 0.9826, 0.8237, 0.8858], ["O", 0.5637, 0.0255, 0.7407], ["La", 0.3948, 0.0272, 0.7932], ["O", 0.9337, 0.3865, 0.6196], ["La", 0.8362, 0.1511, 0.5535], ["O", 0.1842, 0.2733, 0.8883], ["O", 0.0692, 0.9737, 0.6904], ["La", 0.5513, 0.8409, 0.6326], ["O", 0.0187, 0.9222, 0.4696], ["O", 0.017, 0.0969, 0.3527], ["O", 0.6176, 0.7843, 0.2839], ["O", 0.7838, 0.6724, 0.2634], ["La", 0.4073, 0.6844, 0.8198], ["O", 0.3298, 0.2087, 0.3716], ["O", 0.7128, 0.9027, 0.5678], ["O", 0.5759, 0.3165, 0.592], ["La", 0.5562, 0.9344, 0.2561], ["La", 0.7671, 0.7164, 0.8503], ["O", 0.5184, 0.5832, 0.8879], ["O", 0.6039, 0.0478, 0.3327], ["O", 0.7441, 0.4682, 0.435], ["La", 0.4605, 0.4507, 0.5836], ["O", 0.8657, 0.2972, 0.398], ["O", 0.0131, 0.8109, 0.3323], ["La", 0.8901, 0.89, 0.6236], ["O", 0.2972, 0.9615, 0.4645], ["La", 0.141, 0.9894, 0.3905], ["La", 0.4794, 0.3836, 0.434], ["O", 0.2966, 0.6775, 0.3696], ["La", 0.2307, 0.905, 0.6521], ["La", 0.4498, 0.1247, 0.535], ["O", 0.595, 0.8805, 0.429], ["La", 0.1255, 0.4568, 0.4291], ["O", 0.7131, 0.2357, 0.505], ["O", 0.0642, 0.5863, 0.2817], ["O", 0.0773, 0.2959, 0.7], ["O", 0.5686, 0.5054, 0.3416], ["O", 0.3042, 0.9615, 0.3369], ["O", 0.1494, 0.8431, 0.757], ["O", 0.5711, 0.6058, 0.4646], ["La", 0.7519, 0.4085, 0.7897], ["O", 0.8821, 0.7326, 0.5536], ["La", 0.2291, 0.2005, 0.7161], ["O", 0.8788, 0.0618, 0.4777], ["La", 0.5009, 0.2003, 0.3198], ["La", 0.8095, 0.5982, 0.3497], ["Ti", 0.9181, 0.2784, 0.6775], ["O", 0.1868, 0.5894, 0.7727], ["O", 0.4393, 0.0646, 0.2359], ["La", 0.4196, 0.9181, 0.4043], ["O", 0.3897, 0.4074, 0.6714], ["La", 0.4143, 0.3559, 0.841], ["O", 0.1066, 0.6967, 0.6028], ["La", 0.0542, 0.045, 0.8534], ["La", 0.5892, 0.1933, 0.6714], ["O", 0.9388, 0.4624, 0.8446], ["La", 0.6259, 0.5993, 0.7099], ["La", 0.8973, 0.3406, 0.2973], ["O", 0.366, 0.2742, 0.5135], ["O", 0.5397, 0.2463, 0.8258], ["O", 0.6527, 0.6104, 0.6168], ["O", 0.3088, 0.4328, 0.4045], ["La", 0.2291, 0.3018, 0.3226], ["La", 0.2741, 0.5279, 0.6989], ["O", 0.2303, 0.5293, 0.8852], ["O", 0.894, 0.8854, 0.7839], ["O", 0.6991, 0.4277, 0.6972], ["La", 0.7554, 0.0053, 0.756], ["O", 0.8494, 0.2924, 0.7403], ["La", 0.1478, 0.5297, 0.5692], ["O", 0.3292, 0.7616, 0.2605], ["O", 0.3424, 0.529, 0.2825], ["O", 0.0903, 0.3415, 0.5119], ["La", 0.5222, 0.6753, 0.3814], ["La", 0.1214, 0.1416, 0.5147], ["H", 0.3592, 0.2396, 0.2268], ["H", 0.1298, 0.0626, 0.2161], ["H", 0.4528, 0.1269, 0.2074], ["H", 0.8721, 0.1188, 0.2198], ["H", 0.4661, 0.5831, 0.9184], ["H", 0.2367, 0.5979, 0.9104], ["H", 0.6577, 0.9179, 0.868], ["H", 0.2037, 0.3628, 0.9005]]}, "definitions": "The barrier for holes is the channel's valence edge less the insulator's, and that for electrons is the insulator's conduction edge less the channel's. By our own rule, the glass's valence edge passes over one filled level for every 20 anions, which in oxides usually puts it 0.2 to 0.7 eV under the highest, and with nitrogen can put it further. Its conduction edge passes over up to as many empty levels that are spread over fewer than ten atoms.", "run_times": ["r²SCAN and HSE06 on the channel in our DFT code, 2 runs (3 to 12 atoms): 24 to 45 s each on 16 vCPUs (AMD EPYC, Intel Xeon).", "melt, quench and vibrations of the glass with PET-MAD, 6 runs (92 atoms): 1,781 to 1,910 s each on 4 vCPUs (AMD EPYC).", "r²SCAN relaxation of the glass in our DFT code, 6 runs (92 atoms): 167 to 620 s each on 16 vCPUs (AMD EPYC).", "levels of the glass in our DFT code, once with HSE06 and twice with dielectric-dependent PBE0, 6 runs (92 atoms): 241 to 458 s each on 16 vCPUs (AMD EPYC, Intel Xeon).", "melt and quench of the film with PET-MAD, 16 runs (119 atoms): 1,855 to 2,255 s each on 4 vCPUs (AMD EPYC).", "relaxation of the sheet on the film with PET-MAD and D3, 16 runs (155 atoms): 254 to 680 s each on 4 vCPUs (AMD EPYC).", "r²SCAN+rVV10 relaxation of the stack in our DFT code, 15 runs (155 atoms): 105 to 240 s each on 16 vCPUs (AMD EPYC, Intel Xeon).", "r²SCAN+rVV10 relaxation of the stack in our DFT code, with no result as it stopped with an error, 2 runs: 330 to 452 s each on 16 vCPUs (AMD EPYC)."]}